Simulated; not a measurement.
{"formula": "Cs2Hg3I8", "space_group": "Cm", "property": "relaxed structure and ground state", "method": {"name": "r²SCANh", "program": "dft", "in_general": "The crystal is relaxed with density functional theory in a plane-wave PAW code, using r²SCANh, a hybrid of r²SCAN with a tenth of exact exchange, with spin. DFT starts from a learned potential's guess (PET-MAD or PET-OMat) where that lies near the starting structure, and from the starting structure too where the guess goes far. A few collinear magnetic orders are tried wherever a moment survives, and the relaxation keeps the starting symmetry unless such an order lowers it. All this is at 0 K, for perfectly ordered crystals, without zero-point energy, spin–orbit coupling, a Hubbard U or long-range dispersion forces. Here r²SCAN relaxes each crystal first and searches its magnetic orders. r²SCANh then relaxes it again on a coarser k-mesh, and its energy is corrected to the usual mesh by the change that r²SCAN shows between the two. That leaves an error of about 2 meV per atom in an insulator, and up to 20 in a metal. Where both functionals give a crystal no moments and a gap of over 0.15 eV, and r²SCAN shows that the coarser mesh displaces its structure, that is corrected in the same way.", "caveats": ["Spin–orbit coupling, which is left out, may narrow this gap. In our tests on 207 iodides, pooled over methods from PBE and r²SCAN to hybrids and G₀W₀, it took 0.2 eV off the gap in the median, and up to 0.5."]}, "structure": {"cell": {"a": 7.511, "b": 22.313, "c": 7.929, "beta": 109.52}, "sites": [["Cs", "4b", 0, 0.1342, 0], ["Hg", "2a", 0.1929, 0, 0.5254], ["Hg", "4b", 0.3548, 0.1917, 0.6276], ["I", "2a", 0.2804, 0, 0.8855], ["I", "2a", 0.8628, 0, 0.2487], ["I", "4b", 0.0003, 0.3091, 0.9933], ["I", "4b", 0.4461, 0.3049, 0.4945], ["I", "4b", 0.441, 0.0951, 0.4446]], "relaxed_in": "r²SCANh", "starting_structure": "a calculated one from the Materials Project", "before_relaxation": {"space_group": "Cm", "cell": {"a": 7.494, "b": 22.362, "c": 7.89, "beta": 109.2}, "sites": [["Cs", "4b", 0, 0.1328, 0], ["Hg", "2a", 0.2146, 0, 0.5385], ["Hg", "4b", 0.3611, 0.1924, 0.6295], ["I", "2a", 0.3013, 0, 0.9017], ["I", "2a", 0.8767, 0, 0.2675], ["I", "4b", 0.0023, 0.3075, 0.9974], ["I", "4b", 0.451, 0.306, 0.4931], ["I", "4b", 0.4538, 0.0957, 0.4472]]}}, "values": {"volume_Å3_per_atom": 48.17, "density_g_per_cm3": 4.99, "formation_energy_eV_per_atom": -0.865, "band_gap_eV": 2.74, "least_direct_gap_eV": 2.74, "magnetic_order": "none"}, "notes_on_the_results": {"notes": ["Relaxed Cs₂Hg₃I₈: space group Cm, 13 atoms in the primitive cell, 48.17 Å³ per atom, 4.99 g/cm³", "Neighbours: Cs has 8 I at 3.90 to 4.30 Å [1 more I at 5.04 Å]. Hg1 has 4 I (2 at 2.71 and 2 at 3.03 Å) [HgI₄, with angles of 89, 106, 107 and 134°]. Hg2 has 4 I at 2.74 to 2.91 Å [HgI₄ tetrahedron, angles 101 to 118°]. I1 and I2 have 1 Hg at 2.71 Å and 2 Cs at 3.91 to 3.94 Å. I3 has 1 Hg at 2.74 Å and 3 Cs (1 at 3.90, 1 at 3.94 and 1 at 3.98 Å). I4 has 2 Hg at 2.89 and 2.91 Å (104° apart) and 2 Cs at 4.12 and 4.30 Å. I5 has 2 Hg at 2.79 and 3.03 Å (99° apart) and 1 Cs at 4.04 Å.", "Formation energy: −0.865 eV per atom, from bcc Cs (space group Im-3m), bcc Hg (space group Im-3m; r²SCANh puts this form 12 meV per atom lower than α-Hg) and solid I₂ (space group Cmce).", "Magnetism: no moments.", "r²SCAN had relaxed the crystal to 48.23 Å³ per atom.", "Band gap (r²SCANh): 2.74 eV, direct, at Γ. Spin–orbit coupling, which is left out, may narrow this gap. In our tests on 207 iodides, pooled over methods from PBE and r²SCAN to hybrids and G₀W₀, it took 0.2 eV off the gap in the median, and up to 0.5. On this structure r²SCAN's gap is 2.17 eV, and direct."]}, "run_times": {"this_calculation": ["r²SCAN single point, 3 runs (13 atoms): from 15 s (10 k-points) to 56 s (15 k-points, spin-polarised) on 4 vCPUs, summing to 2.0 min.", "r²SCAN relaxation, 2 runs (13 atoms): 15 s (15 k-points, 7 steps) and 24 s (60 k-points, 2 steps) on 16 vCPUs.", "r²SCANh relaxation (13 atoms, 10 k-points, 6 steps): 63 s on 16 vCPUs (AMD EPYC).", "r²SCAN single point with band energies (13 atoms, 15 k-points, bands at 64 k-points): 20 s on 16 vCPUs (AMD EPYC).", "r²SCAN single point with band energies (13 atoms, 15 k-points, bands at 5 k-points): 22 s on 4 vCPUs (AMD EPYC).", "r²SCANh single point with band energies (13 atoms, 15 k-points, bands at 1 k-point): 49 s on 32 vCPUs (Intel Xeon).", "Together these used 68 vCPU-minutes."]}}